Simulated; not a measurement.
{"formula": "BeNiGe2O6", "space_group": "C2/c", "property": "orbital make-up of the electronic states", "method": {"name": "r²SCAN+U (U = 2.4 eV on Ni), with Löwdin's projections of the states", "program": "our DFT code", "known_error": "In our tests on eleven compounds of Cr to Ni, VASP's U, which acts on other orbitals than our DFT code's, gave the d states 1 to 9 points more of the valence edge, in one made the lowest empty state another band's, and moved the d states' centre up by up to 0.4 eV and the anion's p down by up to 0.6 in the five where those were compared, while another choice of orbitals often changes a share by 10 to 60% of itself."}, "notes": ["Our DFT code projects the states on free atoms' orbitals, made orthogonal by Löwdin's method, and our own script averages over energy, so counts and shares are approximate.", "A shell's centre is the mean energy of the middle 80% of its filled states, over all its element's atoms, and its marks are the means around their 10% and 90% points. Its count includes its share of the bonds, so a formally empty shell has one too.", "What a shell has below the lowest energy that is counted, as in the 2s bands of N, O and F, is left out, so its count can be short.", "Energies are from the valence-band top, and states are counted down to −12 eV, or −17 for Ge 4s. A shell may have gaps between its marks, so its centre is a mean and needn't be a level. Weight in a distant band can pull a mark far out, and the centre too.", "The U lowers the filled states of the shell that it acts on and raises the empty ones, so these figures depend on its size.", "The shares of the highest filled and the lowest empty state are means over any states that are degenerate with them. Those within 0.3 eV can differ, since a flatter band nearby can outweigh that state.", "The remaining notes are on the crystal's structure and ground state.", "In our tests on oxides of divalent Mn or Ni, the gap in r²SCAN with a U was mostly too narrow, by up to 1.8 eV.", "r²SCAN+U can choose the wrong magnetic order, or give one to a crystal that really has none."], "caution": "Some of these results are doubtful; see the notes after them.", "structure": {"cell": {"a": 9.569, "b": 9.308, "c": 5.211, "beta": 111.2}, "sites": [["Be", "4e", 0, 0.1906, 0.25], ["Ni", "4e", 0, 0.8988, 0.25], ["Ge", "8f", 0.1873, 0.4075, 0.699], ["O", "8f", 0.1025, 0.2477, 0.5587], ["O", "8f", 0.1138, 0.0845, 0.1616], ["O", "8f", 0.1357, 0.4423, 0.9831]], "relaxed_in": "r²SCAN+U (U = 2.4 eV on Ni)", "starting_structure": "a calculated one from the Alexandria database"}, "values": {"filled_shells": {"Ni 3d": {"electrons_per_atom": 8.2, "centre_eV": -2.36, "lower_mark_eV": -5.0, "upper_mark_eV": -0.8}, "Ge 4s": {"electrons_per_atom": 0.5, "centre_eV": -7.73, "lower_mark_eV": -8.8, "upper_mark_eV": -4.8}, "Ge 4p": {"electrons_per_atom": 1.0, "centre_eV": -4.55, "lower_mark_eV": -6.3, "upper_mark_eV": -2.3}, "O 2p": {"electrons_per_atom": 5.1, "centre_eV": -2.88, "lower_mark_eV": -6.2, "upper_mark_eV": -0.8}}, "shares_within_0.3_eV_of_the_valence_band_top_percent": {"O 2p": 75, "Ni 3d": 22, "Ge 4p": 1, "the rest": 3}, "shares_within_0.3_eV_of_the_conduction_band_bottom_percent": {"Ge 4s": 27, "Ni 3d": 13, "O 2p": 11, "Ge 4p": 2, "the rest": 48}, "shares_of_the_highest_filled_state_percent": {"O 2p": 75, "Ni 3d": 22, "Ge 4p": 1, "the rest": 2}, "shares_of_the_lowest_empty_state_percent": {"Ge 4s": 32, "O 2p": 9, "Ni 3d": 2, "the rest": 57}}, "ground_state": {"method": "r²SCAN+U", "program": "our DFT code", "energy_above_hull_meV_per_atom": 66, "magnetic_order": "antiferromagnetic", "kind_of_order_is_decided_in_this_method": false}, "notes_on_the_results": {"notes": ["The rest of the states lies in shells that aren't named, such as most elements' outer s, or in no orbital, as between the atoms. At the conduction-band bottom it is so large that the named shells are a poor description. Most metals' empty p shells aren't projected on, so their neighbours' counts and shares take in part of that weight.", "The remaining notes are on the crystal's structure and ground state.", "The magnetic order is undecided, since the lowest states are too close to rank with confidence.", "The gap depends on the order: in r²SCAN+U and on the same k-points, another state, with a net moment of 2.0 μB per formula unit, has a gap that is 0.08 eV narrower."]}, "run_times": {"this_property": ["Our DFT code, r²SCAN+U single point with density of states (40 atoms, 45 k-points, 462-point k-mesh for the density of states, spin-polarised): 2.4 min on 16 vCPUs (Intel Xeon)."]}}